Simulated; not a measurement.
{"formula": "CoSnF4", "space_group": "P-1", "property": "magnetic ground state among collinear orders", "method": {"name": "r²SCAN+U (U = 2.3 eV on Co)", "program": "dft", "known_error": "On oxides and halides with a U in our tests, it told rightly whether a magnet has a net moment or is an antiferromagnet in 158 of 184, missed measured ordered moments by 0.3 μB on average, and gave an order to 10 of 11 that really have none. Its competing phases and elements may have used one too. Put on one zero, their energies agreed within 0.13 meV per atom in nine of ten, but about one magnetic run in fifty ended in another state."}, "notes": ["The moments are spins alone, and a site's is that within a sphere whose radius is about 0.4 of its atom's shortest bond.", "A label such as Co1 counts that element's sites, in the structure's order.", "The values with spin–orbit coupling rest on a further run, with no atom moved and the spins started along c. All the others leave it out.", "In our tests on five chlorides and bromides, the gap in r²SCAN with a U was up to 1.5 eV too narrow. We have tested no fluoride, whose gap may be several eV too narrow."], "caution": "Some of these results are doubtful; see the notes after them.", "structure": {"cell": {"a": 5.039, "b": 5.478, "c": 6.694, "alpha": 72.63, "beta": 70.98, "gamma": 90.05}, "sites": [["Co", "1a", 0, 0, 0], ["Co", "1e", 0.5, 0.5, 0], ["Sn", "2i", 0.2304, 0.7338, 0.5675], ["F", "2i", 0.0199, 0.976, 0.3088], ["F", "2i", 0.1814, 0.4549, 0.3034], ["F", "2i", 0.2385, 0.3499, 0.8739], ["F", "2i", 0.3431, 0.8256, 0.8752]], "relaxed_in": "r²SCAN+U (U = 2.3 eV on Co)", "starting_structure": "a calculated one from the Alexandria database"}, "values": {"magnetic_order": "antiferromagnetic", "kind_of_order_is_decided_in_this_method": true, "net_moment_μB_per_formula_unit": 0.0, "site_moments_μB": {"Co1": [2.64, -2.64], "Co2": [2.63, -2.63]}, "with_spin_orbit": {"sizes_of_spin_moments_μB": {"Co": 2.64}}, "without_it_on_the_same_k_points": {"sizes_of_spin_moments_μB": {"Co": 2.64}}, "list_of_orders": [{"order": "the ground state's order (spins opposed in all of the Co1–Co2 pairs at 3.72 Å, none of the Co1–Co1 pairs at 5.04 Å and none of the Co1–Co2 pairs at 6.06 Å)", "energy_meV_per_magnetic_atom": -12.9}, {"order": "spins opposed in all of the Co1–Co2 pairs at 3.72 Å, none of the Co1–Co1 pairs at 5.04 Å and all of the Co1–Co2 pairs at 6.06 Å", "energy_meV_per_magnetic_atom": -12.4}, {"order": "spins opposed in half of the Co1–Co2 pairs at 3.72 Å, all of the Co1–Co1 pairs at 5.04 Å and none of the Co1–Co2 pairs at 6.06 Å", "energy_meV_per_magnetic_atom": -8.1}, {"order": "parallel spins", "energy_meV_per_magnetic_atom": 0}]}, "ground_state": {"method": "r²SCAN+U", "program": "dft", "energy_above_hull_meV_per_atom": 24}, "notes_on_the_results": {"notes": ["By their coarse meshes of k-points, the list's energies can be several meV off.", "Spins are opposed in all of the Co1–Co2 pairs at 3.72 Å and in none of the Co1–Co1 pairs at 5.04 Å.", "This is the lowest state found from 13 collinear starts. The list's distances and energies, per Co, are from rougher runs with fewer k-points, on the structure relaxed from parallel spins. With the full k-points, and relaxed only where that promised a gain, this state lies 12.9 meV per Co below parallel spins. Relaxing this order promised next to no gain, so its structure is the one to which the parallel start relaxed. The list leaves out further states, from −7.9 up.", "The electrons with a U may settle in several states, and this is the lowest that a search found in this cell."]}}